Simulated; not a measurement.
{"formula": "NiSn6Bi", "space_group": "C2/m", "property": "Mössbauer parameters", "of": {"nucleus": "119Sn"}, "method": {"name": "r²SCAN", "program": "dft", "known_error": "In our tests its isomer shifts missed 27 measured ones by 0.12 mm/s on average, and its splittings were typically a quarter off, and too large for tin(II)."}, "notes": ["The parameters are for atoms at rest. Velocities are for the γ ray of 23.87 keV. The splitting has the sign of eQVzz, for the excited level's tabulated quadrupole moment Q of −132 mb (Stone, IAEA, INDC(NDS)-0833, 2021). A site's number counts its element's sites in the structure's order.", "The isomer shift is against CaSnO₃ or SnO₂, from the density at the nucleus by a straight line that is fitted to the measured shifts of 27 sites. How well it ranks similar crystals hasn't been tested.", "Spin–orbit coupling is left out, which can move the gradients at and beside Sn and Bi. In our tests it moved some heavy elements' by next to nothing, and Bi's in Bi₂Se₃ by over half.", "Where the asymmetry is near 1, the signs and Vzz's axis say little.", "The remaining notes are on the crystal's structure and ground state.", "r²SCAN puts grey tin, the reference for Sn, about 0.1 eV per atom too far below white tin, the metal (against the real difference in Mehl et al., arXiv:2010.07168). So a metal's formation energy can be about 0.1 eV too high for each Sn atom, as our fit to measured intermetallics also finds, with a wide scatter. That changes its energy above the hull only where elemental Sn is a competing phase."], "structure": {"cell": {"a": 13.939, "b": 9.435, "c": 9.712, "beta": 133.53}, "sites": [["Ni", "4e", 0.25, 0.25, 0], ["Sn", "4i", 0.1004, 0, 0.2287], ["Sn", "4i", 0.2006, 0, 0.0419], ["Sn", "8j", 0.0346, 0.3429, 0.8849], ["Sn", "8j", 0.1409, 0.1566, 0.6773], ["Bi", "4f", 0.25, 0.25, 0.5]], "relaxed_in": "r²SCAN", "starting_structure": "a calculated one from the Alexandria database"}, "values": {"sites": {"Sn1": {"isomer_shift_mm_per_s": 2.68, "quadrupole_splitting_mm_per_s": 1.31, "Vzz_1e21_V_per_m2": -15.0, "asymmetry": 0.57, "Vzz_axis": "at 34° to its shortest bond (to Sn)"}, "Sn2": {"isomer_shift_mm_per_s": 2.34, "quadrupole_splitting_mm_per_s": -1.72, "Vzz_1e21_V_per_m2": 19.0, "asymmetry": 0.76, "Vzz_axis": "at 88° to its shortest bond (to Ni)"}, "Sn3": {"isomer_shift_mm_per_s": 2.44, "quadrupole_splitting_mm_per_s": 1.42, "Vzz_1e21_V_per_m2": -15.1, "asymmetry": 0.92, "Vzz_axis": "towards a neighbouring Ni"}, "Sn4": {"isomer_shift_mm_per_s": 2.38, "quadrupole_splitting_mm_per_s": 1.46, "Vzz_1e21_V_per_m2": 15.3, "asymmetry": 0.99}}, "mean_isomer_shift_mm_per_s": 2.44}, "ground_state": {"method": "r²SCAN", "program": "dft", "energy_above_hull_meV_per_atom": 142, "magnetic_order": "none"}, "notes_on_the_results": {"notes": ["At Sn4 the asymmetry is so near 1 that the quadrupole splitting and Vzz have no sign.", "By Löwdin's projections, Sn2's valence shell holds 1.58 s and 2.50 p electrons, of which the p orbital along the axis of Vzz holds 0.72 electrons, and the two across it 0.89 each on average; Sn3's valence shell holds 1.58 s and 2.47 p electrons, of which the p orbital along the axis of Vzz holds 0.91 electrons, and the two across it 0.78 each on average; Sn4's valence shell holds 1.56 s and 2.49 p electrons, of which the p orbital along the axis of Vzz holds 0.73 electrons, and the two across it 0.88 each on average. These counts move charge from anions to cations, so they compare only between sites with like neighbours, and to about 0.03 electron. In our tests an imbalance of under 0.2 electron followed the gradient poorly. In a few test crystals an s electron was worth about +3.6 mm/s of shift, and a p electron −0.4."]}, "run_times": {"this_property": ["r²SCAN single point with electric field gradients, 2 runs (16 atoms): 25 s (192 k-points) and 59 s (448 k-points) on 16 vCPUs (Intel Xeon).", "r²SCAN single point (16 atoms, 192 k-points): 31 s on 16 vCPUs (Intel Xeon).", "Together these used 31 vCPU-minutes."]}}